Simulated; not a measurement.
{"formula": "PbZrO4", "space_group": "I4_1/a", "property": "Seebeck coefficient against doping and temperature", "of": {"carriers": "electrons"}, "method": {"name": "Boltzmann equation at a constant relaxation time, on HSE06's bands with spin–orbit coupling, as our own script fitted them to its levels and r²SCAN's", "program": "The DFT code and BoltzTraP2 26.3.1", "known_error": "In our only tests with gaps over 1 eV in r²SCAN, on three oxides and TiCoSb, whose gaps reach 2.2 eV, it fell short of all 14 measured coefficients, typically by a third."}, "notes": ["BoltzTraP2 interpolated the bands from 89 k-points that symmetry leaves distinct, and misses further points near the edges by about 2 meV.", "Each mass is that of one parabolic band with as many electrons and the same conductivity or Seebeck coefficient.", "The values without an axis are for grains of all orientations side by side.", "While one sign of carrier conducts, the coefficient depends on how the relaxation time changes with energy, and not on its length. The second set of values has scattering in proportion to the density of states, which in doped crystals missed measurements by more, nearly always falling short, and sometimes had the wrong sign.", "Doping only moves the Fermi level in the static crystal's bands, which is crude at 10²¹ per cm³. Phonon drag and polarons are left out, and whether the crystal can be so doped or so heated isn't calculated.", "The remaining notes are on the crystal's structure and ground state.", "The gap in r²SCAN is typically 20 to 30% too narrow, by our tests."], "caution": "Some of these results are doubtful; see the notes after them.", "values": {"net_doping_per_cm3": [1e+18, 1e+19, 1e+20, 1e+21], "seebeck_coefficient_microvolt_per_K": {"300 K": [-387, -199, -62, null], "600 K": [-479, -285, -116, null], "900 K": [-536, -340, -161, null]}, "seebeck_coefficient_with_scattering_by_density_of_states_microvolt_per_K": {"300 K": [-334, -153, -34, null], "600 K": [-425, -232, -71, null], "900 K": [-476, -280, -103, null]}, "seebeck_coefficient_by_axis_microvolt_per_K": {"a": {"300 K": [-388, -200, -63, null], "600 K": [-481, -287, -118, null], "900 K": [-540, -343, -164, null]}, "c": {"300 K": [-384, -196, -59, null], "600 K": [-474, -279, -110, null], "900 K": [-527, -331, -150, null]}}, "conductivity_over_relaxation_time_1e18_per_ohm_m_s": {"300 K": [0.062, 0.62, 5.6, null], "600 K": [0.059, 0.58, 5.3, null], "900 K": [0.054, 0.54, 5.0, null]}, "conductivity_over_relaxation_time_by_axis_1e18_per_ohm_m_s": {"a": {"300 K": [0.068, 0.68, 6.2, null], "600 K": [0.065, 0.64, 6.0, null], "900 K": [0.061, 0.61, 5.7, null]}, "c": {"300 K": [0.051, 0.49, 4.3, null], "600 K": [0.046, 0.45, 4.0, null], "900 K": [0.041, 0.41, 3.7, null]}}, "fermi_level_above_the_conduction_band_bottom_eV": {"300 K": [-0.05, 0.02, 0.17, null], "600 K": [-0.16, -0.03, 0.15, null], "900 K": [-0.29, -0.11, 0.12, null]}, "conductivity_mass_in_electron_masses": {"300 K": [0.45, 0.46, 0.51, null], "600 K": [0.48, 0.49, 0.53, null], "900 K": [0.52, 0.52, 0.56, null]}, "seebeck_mass_in_electron_masses": {"300 K": [0.44, 0.44, 0.46, null], "600 K": [0.45, 0.45, 0.47, null], "900 K": [0.47, 0.47, 0.49, null]}, "highest_power_factor_over_relaxation_time_1e10_W_per_m_K2_s": {"300 K": 2.7, "600 K": 7.3, "900 K": 16}, "doping_at_that_power_factor_per_cm3": {"300 K": 3e+19, "600 K": 7e+19, "900 K": 9e+20}, "seebeck_coefficient_at_that_power_factor_microvolt_per_K": {"300 K": -133, "600 K": -137, "900 K": -75}, "with_a_coefficient_of_at_least_100_microvolt_per_K": {"highest_power_factor_over_relaxation_time_1e10_W_per_m_K2_s": {"900 K": 13}, "doping_at_that_power_factor_per_cm3": {"900 K": 2e+20}, "seebeck_coefficient_at_that_power_factor_microvolt_per_K": {"900 K": -130}}, "gap_of_these_bands_eV": 3.0}, "structure": {"origin_choice": 2, "cell": {"a": 5.209, "c": 10.763}, "sites": [["Pb", "4a", 0, 0.25, 0.125], ["Zr", "4b", 0, 0.25, 0.625], ["O", "16f", 0.2166, 0.0267, 0.7816]], "relaxed_in": "r²SCAN", "starting_structure": "a calculated one from the Open Quantum Materials Database"}, "ground_state": {"method": "r²SCAN", "program": "dft", "energy_above_hull_meV_per_atom": 47, "magnetic_order": "none"}, "notes_on_the_results": {"notes": ["The bands are r²SCAN's, corrected by a fit to HSE06's own levels at 54 k-points. Near the edges the fit misses a point that is left out of it by about 7 meV, on average.", "The bands have a gap of 3.00 eV, against a gap of 2.07 eV in r²SCAN with spin–orbit coupling.", "Within 0.3 eV of their bottom, the conduction bands have minima at Γ (one valley).", "A null Seebeck coefficient at one doping is where the Fermi level would lie over 0.5 eV beyond the gap, which wasn't calculated.", "The highest power factor is sought among the dopings of 10¹⁷ to 10²¹ per cm³ that give the coefficient the carriers' own sign, and leave the Fermi level within 0.5 eV of the gap. At 900 K it is still rising at one of those limits. At 900 K its coefficient is under 100 μV/K in size, so the carriers' own conduction of heat would leave a poor thermoelectric."]}, "run_times": {"this_property": ["r²SCAN+SOC single point with band energies, 4 runs (12 atoms, 75 k-points): from 8 s (bands at 8 k-points) to 14 s (bands at 62 k-points) on 16 vCPUs (AMD EPYC), summing to 45 s.", "Gaussian-process model of a hybrid's correction to the bands, 4 runs: 1 to 2 s each on 4 vCPUs (Intel Xeon), summing to 6 s.", "HSE06+SOC single point with band energies, 3 runs (12 atoms, 32 k-points, light settings): from 63 s (bands at 18 k-points) to 69 s (bands at 14 k-points) on 16 vCPUs (AMD EPYC), summing to 3.3 min.", "BoltzTraP2, band interpolation and Boltzmann transport (12 atoms, 11 bands, 89 irreducible k-points): 6 s on 4 vCPUs (Intel Xeon).", "BoltzTraP2, band interpolation and search for valleys (12 atoms, 11 bands, 89 irreducible k-points): 3 s on 4 vCPUs (Intel Xeon).", "Together these used 66 vCPU-minutes."]}}